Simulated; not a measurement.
{"series": "Wurtzites with 3 Ge on cation sites and 1 cation vacancy, in a cell of 48 formula units, stress-free", "what_changes": "the host", "about": "These values are gathered from the members' own records, and the series may have further members that aren't given here. A pair of members is compared in the methods that have both. The methods disagree on it if two put it in opposite orders, each by more than any stated margin, and it's otherwise too close to tell if one is within that margin. Signs are counted likewise. A percentage is null where the mean size is within the margin. Agreement between methods doesn't show that they're right.", "quantities": [{"quantity": "the rock salt phase's energy over the wurtzite phase's, in meV per formula unit", "methods_and_checks": ["DFT, from structures that the learned potential PET-MAD proposed. Each semilocal functional has its own relaxations, and any other method is a single point on those of r²SCAN+rVV10. Rock salt's cations are always quasi-random. The nearest checks against measurements follow, for r²SCAN+rVV10. The dopant's share past which rock salt is lower than wurtzite, against where it first appears in films: 33% off on 4 values (mark 25%). This missed our marks. It's 49% against 35 to 40% in AlScN, 37% against 58% in ZnMgO, and 19% against 30% in AlCrN."], "members": [{"member": "AlN", "r²SCAN+rVV10": 312.1, "r²SCAN": 354.3, "PBEsol": 221.7, "LDA": 208.0, "HSE06": 307.1}, {"member": "GaN", "r²SCAN+rVV10": 824.4, "r²SCAN": 878.9, "PBEsol": 788.4, "LDA": 805.1, "HSE06": 887.6}, {"member": "Al0.75Sc0.25N", "r²SCAN+rVV10": 178.0, "r²SCAN": 223.3, "PBEsol": 97.9, "LDA": 77.3, "HSE06": 188.0}, {"member": "Al0.67Sc0.33N", "r²SCAN+rVV10": 119.0, "r²SCAN": 165.0, "PBEsol": 47.8, "LDA": 24.6, "HSE06": 133.7}], "agreement": {"margin": 2.0, "all methods": {"on_each_member's_sign": {"agree": 4, "disagree": 0}, "on_each_pair's_order": {"agree": 6, "disagree": 0}}, "r²SCAN against r²SCAN+rVV10": {"on_each_member's_sign": {"agree": 4, "disagree": 0}, "on_each_pair's_order": {"agree": 6, "disagree": 0}, "mean_difference": 47.0, "mean_absolute_difference_as_percent_of_the_mean_size": 13.1, "mean_absolute_difference_in_changes_between_members_as_percent_of_their_mean_size": 1.7}, "PBEsol against r²SCAN+rVV10": {"on_each_member's_sign": {"agree": 4, "disagree": 0}, "on_each_pair's_order": {"agree": 6, "disagree": 0}, "mean_difference": -69.4, "mean_absolute_difference_as_percent_of_the_mean_size": 19.4, "mean_absolute_difference_in_changes_between_members_as_percent_of_their_mean_size": 7.6}, "LDA against r²SCAN+rVV10": {"on_each_member's_sign": {"agree": 4, "disagree": 0}, "on_each_pair's_order": {"agree": 6, "disagree": 0}, "mean_difference": -79.6, "mean_absolute_difference_as_percent_of_the_mean_size": 22.2, "mean_absolute_difference_in_changes_between_members_as_percent_of_their_mean_size": 11.6}, "HSE06 against r²SCAN+rVV10": {"on_each_member's_sign": {"agree": 4, "disagree": 0}, "on_each_pair's_order": {"agree": 6, "disagree": 0}, "mean_difference": 20.7, "mean_absolute_difference_as_percent_of_the_mean_size": 6.5, "mean_absolute_difference_in_changes_between_members_as_percent_of_their_mean_size": 9.3}}}, {"quantity": "the wurtzite phase's gap, in eV", "methods_and_checks": ["DFT, from structures that the learned potential PET-MAD proposed. Each semilocal functional has its own relaxations, and any other method is a single point on those of r²SCAN+rVV10. The gap counts a defect's level. The nearest checks against measurements follow. The HSE06 gap, against AlScN, AlBN, AlYN and ZnMgO films: 12% off on 13 values (mark 10%); the changes are 39% off; 7 of 8 go the right way. This missed our marks."], "members": [{"member": "AlN", "r²SCAN+rVV10": 3.14, "r²SCAN": 3.15, "PBEsol": 2.51, "LDA": 2.74, "HSE06": 3.96}, {"member": "GaN", "r²SCAN+rVV10": 1.19, "r²SCAN": 1.18, "PBEsol": 0.73, "LDA": 0.94, "HSE06": 2.1}, {"member": "Al0.75Sc0.25N", "r²SCAN+rVV10": 3.08, "r²SCAN": 3.08, "PBEsol": 2.59, "LDA": 2.71, "HSE06": 3.87}, {"member": "Al0.67Sc0.33N", "r²SCAN+rVV10": 2.95, "r²SCAN": 2.96, "PBEsol": 2.5, "LDA": 2.53, "HSE06": 3.79}], "agreement": {"margin": 0.03, "all methods": {"on_each_member's_sign": {"agree": 4, "disagree": 0}, "on_each_pair's_order": {"agree": 4, "disagree": 1, "too_close_to_tell": 1}}, "r²SCAN against r²SCAN+rVV10": {"on_each_member's_sign": {"agree": 4, "disagree": 0}, "on_each_pair's_order": {"agree": 6, "disagree": 0}, "mean_difference": 0.0025, "mean_absolute_difference_as_percent_of_the_mean_size": 0.3, "mean_absolute_difference_in_changes_between_members_as_percent_of_their_mean_size": 1.2}, "PBEsol against r²SCAN+rVV10": {"on_each_member's_sign": {"agree": 4, "disagree": 0}, "on_each_pair's_order": {"agree": 4, "disagree": 1, "too_close_to_tell": 1}, "mean_difference": -0.508, "mean_absolute_difference_as_percent_of_the_mean_size": 19.6, "mean_absolute_difference_in_changes_between_members_as_percent_of_their_mean_size": 9.5}, "LDA against r²SCAN+rVV10": {"on_each_member's_sign": {"agree": 4, "disagree": 0}, "on_each_pair's_order": {"agree": 5, "disagree": 0, "too_close_to_tell": 1}, "mean_difference": -0.36, "mean_absolute_difference_as_percent_of_the_mean_size": 13.9, "mean_absolute_difference_in_changes_between_members_as_percent_of_their_mean_size": 9.0}, "HSE06 against r²SCAN+rVV10": {"on_each_member's_sign": {"agree": 4, "disagree": 0}, "on_each_pair's_order": {"agree": 6, "disagree": 0}, "mean_difference": 0.84, "mean_absolute_difference_as_percent_of_the_mean_size": 32.4, "mean_absolute_difference_in_changes_between_members_as_percent_of_their_mean_size": 6.4}}}, {"quantity": "the barrier to uniform reversal by the layered hexagonal structure, in meV per formula unit", "methods_and_checks": ["DFT, from structures that the learned potential PET-MAD proposed. Each semilocal functional has its own relaxations, and any other method is a single point on those of r²SCAN+rVV10. A barrier is its top over the starting state, so it leaves out the larger climb from any lower structure on the way. Barriers have no measured values. The nearest checks against measurements follow, for r²SCAN+rVV10. The steepest slope of a uniform reversal's energy against its polarisation, in stress-free cells, against alloy films' coercive fields: 4.0 times as large on 9 values (mark 50%). This missed our marks. In clamped AlScN it's 6 times. Films switch by nuclei and moving walls. That slope's relative changes, against those of coercive fields: the changes are 39% off; 12 of 14 go the right way. This met our marks."], "members": [{"member": "AlN", "r²SCAN+rVV10": 226.3, "r²SCAN": 235.7, "PBEsol": 193.8, "LDA": 193.0, "HSE06": 224.5}, {"member": "GaN", "r²SCAN+rVV10": 451.7, "r²SCAN": 457.2, "PBEsol": 430.0, "LDA": 446.0, "HSE06": 452.3}, {"member": "Al0.75Sc0.25N", "r²SCAN+rVV10": 138.3, "r²SCAN": 148.7, "PBEsol": 103.7, "LDA": 97.8, "HSE06": 137.6}, {"member": "Al0.67Sc0.33N", "r²SCAN+rVV10": 102.6, "r²SCAN": 112.2, "PBEsol": 70.9, "LDA": 64.6, "HSE06": 102.3}], "agreement": {"margin": 2.0, "all methods": {"on_each_member's_sign": {"agree": 4, "disagree": 0}, "on_each_pair's_order": {"agree": 6, "disagree": 0}}, "r²SCAN against r²SCAN+rVV10": {"on_each_member's_sign": {"agree": 4, "disagree": 0}, "on_each_pair's_order": {"agree": 6, "disagree": 0}, "mean_difference": 8.72, "mean_absolute_difference_as_percent_of_the_mean_size": 3.8, "mean_absolute_difference_in_changes_between_members_as_percent_of_their_mean_size": 1.3}, "PBEsol against r²SCAN+rVV10": {"on_each_member's_sign": {"agree": 4, "disagree": 0}, "on_each_pair's_order": {"agree": 6, "disagree": 0}, "mean_difference": -30.1, "mean_absolute_difference_as_percent_of_the_mean_size": 13.1, "mean_absolute_difference_in_changes_between_members_as_percent_of_their_mean_size": 3.5}, "LDA against r²SCAN+rVV10": {"on_each_member's_sign": {"agree": 4, "disagree": 0}, "on_each_pair's_order": {"agree": 6, "disagree": 0}, "mean_difference": -29.4, "mean_absolute_difference_as_percent_of_the_mean_size": 12.8, "mean_absolute_difference_in_changes_between_members_as_percent_of_their_mean_size": 9.6}, "HSE06 against r²SCAN+rVV10": {"on_each_member's_sign": {"agree": 4, "disagree": 0}, "on_each_pair's_order": {"agree": 6, "disagree": 0}, "mean_difference": -0.55, "mean_absolute_difference_as_percent_of_the_mean_size": 0.4, "mean_absolute_difference_in_changes_between_members_as_percent_of_their_mean_size": 0.7}}}, {"quantity": "the barrier on the lowest free path found, in meV per formula unit", "methods_and_checks": ["DFT, from structures that the learned potential PET-MAD proposed. Each semilocal functional has its own relaxations, and any other method is a single point on those of r²SCAN+rVV10. A barrier is its top over the starting state, so it leaves out the larger climb from any lower structure on the way. On a free path the rows of atoms needn't reverse in step, so its barrier depends on the cell's size. The main method is r²SCAN+rVV10. The other methods have only the saddle that is highest in the main one. Barriers have no measured values. The nearest checks against measurements follow, for r²SCAN+rVV10. The steepest slope of a uniform reversal's energy against its polarisation, in stress-free cells, against alloy films' coercive fields: 4.0 times as large on 9 values (mark 50%). This missed our marks. In clamped AlScN it's 6 times. Films switch by nuclei and moving walls. That slope's relative changes, against those of coercive fields: the changes are 39% off; 12 of 14 go the right way. This met our marks."], "members": [{"member": "AlN", "r²SCAN+rVV10": 81.1, "r²SCAN": 77.8, "PBEsol": 78.6, "LDA": 81.8, "HSE06": 77.8}, {"member": "GaN", "r²SCAN+rVV10": 101.7, "r²SCAN": 95.8, "PBEsol": 95.2, "LDA": 102.2, "HSE06": 91.8}, {"member": "Al0.75Sc0.25N", "r²SCAN+rVV10": 72.1, "r²SCAN": 72.3, "PBEsol": 66.9, "LDA": 66.7, "HSE06": 71.7}, {"member": "Al0.67Sc0.33N", "r²SCAN+rVV10": 64.6, "r²SCAN": 63.7, "PBEsol": 59.7, "LDA": 59.5, "HSE06": 62.3}], "agreement": {"margin": 2.0, "all methods": {"on_each_member's_sign": {"agree": 4, "disagree": 0}, "on_each_pair's_order": {"agree": 6, "disagree": 0}}, "r²SCAN against r²SCAN+rVV10": {"on_each_member's_sign": {"agree": 4, "disagree": 0}, "on_each_pair's_order": {"agree": 6, "disagree": 0}, "mean_difference": -2.47, "mean_absolute_difference_as_percent_of_the_mean_size": 3.2, "mean_absolute_difference_in_changes_between_members_as_percent_of_their_mean_size": 17.2}, "PBEsol against r²SCAN+rVV10": {"on_each_member's_sign": {"agree": 4, "disagree": 0}, "on_each_pair's_order": {"agree": 6, "disagree": 0}, "mean_difference": -4.77, "mean_absolute_difference_as_percent_of_the_mean_size": 6.0, "mean_absolute_difference_in_changes_between_members_as_percent_of_their_mean_size": 10.2}, "LDA against r²SCAN+rVV10": {"on_each_member's_sign": {"agree": 4, "disagree": 0}, "on_each_pair's_order": {"agree": 6, "disagree": 0}, "mean_difference": -2.32, "mean_absolute_difference_as_percent_of_the_mean_size": 3.7, "mean_absolute_difference_in_changes_between_members_as_percent_of_their_mean_size": 19.9}, "HSE06 against r²SCAN+rVV10": {"on_each_member's_sign": {"agree": 4, "disagree": 0}, "on_each_pair's_order": {"agree": 6, "disagree": 0}, "mean_difference": -3.97, "mean_absolute_difference_as_percent_of_the_mean_size": 5.0, "mean_absolute_difference_in_changes_between_members_as_percent_of_their_mean_size": 24.5}}}, {"quantity": "the polarisation that reverses by the layered hexagonal structure, in μC/cm²", "methods_and_checks": ["DFT, from structures that the learned potential PET-MAD proposed. Each semilocal functional has its own relaxations, and any other method is a single point on those of r²SCAN+rVV10. The nearest checks against measurements follow, for r²SCAN+rVV10. The polarisation, against the remanent one of AlScN, AlBN, AlYN, AlGdN, GaScN and ZnMgO films: 7% off on 15 values (mark 10%); the changes are 37% off; 6 of 6 go the right way. This met our marks."], "members": [{"member": "AlN", "r²SCAN+rVV10": 134.7, "r²SCAN": 134.5, "PBEsol": 133.5, "LDA": 135.7}, {"member": "GaN", "r²SCAN+rVV10": 134.8, "r²SCAN": 134.1, "PBEsol": 134.3, "LDA": 137.1}, {"member": "Al0.75Sc0.25N", "r²SCAN+rVV10": 116.1, "r²SCAN": 116.4, "PBEsol": 115.1, "LDA": 116.2}, {"member": "Al0.67Sc0.33N", "r²SCAN+rVV10": 108.7, "r²SCAN": 109.4, "PBEsol": 107.1, "LDA": 107.5}], "agreement": {"margin": 0.3, "all methods": {"on_each_member's_sign": {"agree": 4, "disagree": 0}, "on_each_pair's_order": {"agree": 5, "disagree": 1}}, "r²SCAN against r²SCAN+rVV10": {"on_each_member's_sign": {"agree": 4, "disagree": 0}, "on_each_pair's_order": {"agree": 5, "disagree": 0, "too_close_to_tell": 1}, "mean_difference": 0.025, "mean_absolute_difference_as_percent_of_the_mean_size": 0.4, "mean_absolute_difference_in_changes_between_members_as_percent_of_their_mean_size": 4.9}, "PBEsol against r²SCAN+rVV10": {"on_each_member's_sign": {"agree": 4, "disagree": 0}, "on_each_pair's_order": {"agree": 5, "disagree": 0, "too_close_to_tell": 1}, "mean_difference": -1.07, "mean_absolute_difference_as_percent_of_the_mean_size": 0.9, "mean_absolute_difference_in_changes_between_members_as_percent_of_their_mean_size": 3.6}, "LDA against r²SCAN+rVV10": {"on_each_member's_sign": {"agree": 4, "disagree": 0}, "on_each_pair's_order": {"agree": 5, "disagree": 0, "too_close_to_tell": 1}, "mean_difference": 0.55, "mean_absolute_difference_as_percent_of_the_mean_size": 0.9, "mean_absolute_difference_in_changes_between_members_as_percent_of_their_mean_size": 11.8}}}]}